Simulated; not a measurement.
{"formula": "Au2AlSn2", "space_group": "Cmc2_1", "property": "Bader charges", "method": {"name": "r²SCAN, with Bader's analysis of the density", "program": "our DFT code", "known_error": "In our tests on over 100 crystals, our DFT code's and VASP's mean charges of an element differed by 0.01 e in the median, and by about 0.3 e at most, in perchlorates, where our DFT code's match a calculation with all the electrons."}, "notes": ["Sites are numbered by element in the order of the structure's list, and are given only where an element's atoms differ by 0.05 e or more.", "A Bader charge is not an oxidation state: in a salt it's usually smaller, and in an alloy it also counts how the atoms share the space.", "Our own script averages the atoms' charges, and gives any maximum of the density on a bond between two like atoms of a non-metal or metalloid to those atoms.", "Electrons between the atoms, as in an electride, count as an atom's unless the density has a maximum there.", "The values leave out spin–orbit coupling."], "values": {"mean_charges_e": {"Au": -1.26, "Al": 1.72, "Sn": 0.4}, "charges_of_unlike_sites_e": {"Au1": -1.34, "Au2": -1.18, "Sn1": 0.58, "Sn2": 0.23}, "mean_basin_volumes_Å3": {"Au": 29.4, "Al": 9.8, "Sn": 25.6}}, "structure": {"cell": {"a": 4.297, "b": 13.092, "c": 8.512}, "sites": [["Au", "4a", 0, 0.0537, 0], ["Au", "4a", 0, 0.2561, 0.0965], ["Al", "4a", 0, 0.3576, 0.6101], ["Sn", "4a", 0, 0.1228, 0.6909], ["Sn", "4a", 0, 0.4334, 0.916]], "relaxed_in": "r²SCAN", "starting_structure": "a calculated one from the Alexandria database"}, "ground_state": {"method": "r²SCAN", "program": "our DFT code", "energy_above_hull_meV_per_atom": 83, "magnetic_order": "none"}, "run_times": {"this_property": ["Our DFT code, r²SCAN single point with Bader charges (10 atoms, 400 k-points): 69 s on 4 vCPUs (Intel Xeon)."]}}